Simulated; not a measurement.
{"material": "amorphous Si₀.₆B₀.₄O₁.₈ on 4H-SiC", "family": "amorphous insulators on GaN and silicon carbide", "design": {"channel": "4H-SiC", "host": "Si", "guest": "B", "share": 0.4, "nitrogen": 0}, "what": "one periodic stack of amorphous Si₀.₆B₀.₄O₁.₈ and 4H-SiC(0001), with two interfaces", "formula": "B16C120H24O84Si144", "method": "Quenched from the melt with the learned potential PET-MAD, and partly relaxed in r²SCAN with the channel's inner planes held. The barriers use this stack's line-up, HSE06 edges for the channel, and dielectric-dependent PBE0 edges for the vibrating glass. The channel is two mirrored halves, whose backs are capped with hydrogen and face each other across a gap.", "check_against_measurements": {"summary": "Barriers for holes were compared with 18 photoemission values from three groups, mostly of simple oxides on GaN. A change of insulator within one group's values was 0.63 eV off, against 1.03 eV for predicting no change, but among the metal oxides alone it was hardly better than predicting no change. Barriers for electrons failed the same check (1.6 eV off, no better than no change), and oxynitrides, the interface's own dipole and the other properties are unchecked.", "properties": {"barrier for holes": {"bar": "missed, with an error in a change of 0.63 eV, where 0.5 was allowed and predicting no change gives 1.03", "least_change_taken_as_resolved": "0.65 eV"}}, "failed": {"barrier for electrons": "an error in a change of 1.63 eV, against a bar of 0.50 and 1.60 for predicting no change"}}, "known_limit": "Against 12 measured cases on GaN and SiC, ten of this method's conduction edges were within about 0.8 eV, as often high as low. MgO's was about 3 eV too low, and that of an oxide of Al and Ti 1.5 eV too high. So a change in the barrier for electrons between insulators was no better than predicting none.", "caveats": ["By our own rule, a cell is partly crystallised if its cations' strongest Bragg peak is over half a perfect crystal's. Glassy ones have 0.15 to 0.4 of it, and some lie between.", "The hybrid's gaps of these glasses can miss those of real films by about 2 eV either way. Silica's is 9.9 eV against a measured 8.9 (Afanas'ev and Stesmans, 2000), and MgO's barriers on GaN are 2.3 eV for holes and 0.1 for electrons, against a measured 1.2 and 2.8 (Supardan and colleagues, 2019)."], "against_photoemission": "This very pair wasn't compared. In the check's SiO₂ on 4H-SiC, the insulator's conduction edge over the channel's valence edge is 0.13 eV above one group's measured value, and the barrier for holes is 0.88 eV above one group's measured value. This design may miss by another amount.", "quench_ps": 13.8, "partly_crystallised": false, "strongest_bragg_peak_of_the_cations": 0.197, "barriers_ev": {"electrons": 3.24, "holes": 4.017}, "r2scan_gap_at_one_k_point_ev": 2.985, "largest_force_left_ev_angstrom": 0.074, "structure_from_learned_potential": {"lattice_angstrom": [[9.228, 5.328, 0.0], [-9.228, 5.328, 0.0], [0.0, 0.0, 45.669]], "sites_fractional": [["Si", 0.9993, 0.5022, 0.5987], ["Si", 0.1611, 0.8362, 0.6011], ["Si", 0.9997, 0.9976, 0.5989], ["Si", 0.1699, 0.344, 0.6017], ["Si", 0.3338, 0.6676, 0.5993], ["Si", 0.3327, 0.1665, 0.601], ["Si", 0.503, 0.5004, 0.5994], ["Si", 0.6588, 0.8365, 0.6007], ["Si", 0.4997, 0.9996, 0.5975], ["Si", 0.6726, 0.3365, 0.6002], ["Si", 0.8325, 0.6649, 0.5986], ["Si", 0.8368, 0.1649, 0.6017], ["C", 0.1671, 0.6705, 0.5871], ["C", 0.3308, 0.0001, 0.5867], ["C", 0.1668, 0.1716, 0.588], ["C", 0.3362, 0.502, 0.586], ["C", 0.4965, 0.8324, 0.5844], ["C", 0.5017, 0.3319, 0.587], ["C", 0.6668, 0.671, 0.5872], ["C", 0.8318, 0.9984, 0.5869], ["C", 0.6705, 0.1683, 0.587], ["C", 0.8333, 0.5005, 0.5843], ["C", 0.998, 0.8321, 0.5849], ["C", 0.0003, 0.3342, 0.5871], ["Si", 0.1668, 0.668, 0.5452], ["Si", 0.3322, 0.9997, 0.5451], ["Si", 0.1669, 0.1683, 0.5456], ["Si", 0.3337, 0.5, 0.5448], ["Si", 0.4992, 0.8326, 0.5441], ["Si", 0.5002, 0.3327, 0.5452], ["Si", 0.6667, 0.668, 0.5452], ["Si", 0.8327, 0.9995, 0.5452], ["Si", 0.6682, 0.1676, 0.5452], ["Si", 0.8332, 0.4999, 0.5441], ["Si", 0.9997, 0.8327, 0.5444], ["Si", 0.9998, 0.3329, 0.5453], ["C", 0.1667, 0.5, 0.5313], ["C", 0.3333, 0.8333, 0.5313], ["C", 0.1667, 1.0, 0.5313], ["C", 0.3333, 0.3333, 0.5313], ["C", 0.5, 0.6667, 0.5313], ["C", 0.5, 0.1667, 0.5313], ["C", 0.6667, 0.5, 0.5313], ["C", 0.8333, 0.8333, 0.5313], ["C", 0.6667, 1.0, 0.5313], ["C", 0.8333, 0.3333, 0.5313], ["C", 0.0, 0.6667, 0.5313], ["C", 0.0, 0.1667, 0.5313], ["Si", 0.1667, 0.5, 0.4898], ["Si", 0.3333, 0.8333, 0.4898], ["Si", 0.1667, 1.0, 0.4898], ["Si", 0.3333, 0.3333, 0.4898], ["Si", 0.5, 0.6667, 0.4898], ["Si", 0.5, 0.1667, 0.4898], ["Si", 0.6667, 0.5, 0.4898], ["Si", 0.8333, 0.8333, 0.4898], ["Si", 0.6667, 1.0, 0.4898], ["Si", 0.8333, 0.3333, 0.4898], ["Si", 0.0, 0.6667, 0.4898], ["Si", 0.0, 0.1667, 0.4898], ["C", 0.1667, 0.6667, 0.476], ["C", 0.3333, 0.0, 0.476], ["C", 0.1667, 0.1667, 0.476], ["C", 0.3333, 0.5, 0.476], ["C", 0.5, 0.8333, 0.476], ["C", 0.5, 0.3333, 0.476], ["C", 0.6667, 0.6667, 0.476], ["C", 0.8333, 0.0, 0.476], ["C", 0.6667, 0.1667, 0.476], ["C", 0.8333, 0.5, 0.476], ["C", 0.0, 0.8333, 0.476], ["C", 0.0, 0.3333, 0.476], ["Si", 0.1667, 0.6667, 0.4346], ["Si", 0.3333, 0.0, 0.4346], ["Si", 0.1667, 0.1667, 0.4346], ["Si", 0.3333, 0.5, 0.4346], ["Si", 0.5, 0.8333, 0.4346], ["Si", 0.5, 0.3333, 0.4346], ["Si", 0.6667, 0.6667, 0.4346], ["Si", 0.8333, 0.0, 0.4346], ["Si", 0.6667, 0.1667, 0.4346], ["Si", 0.8333, 0.5, 0.4346], ["Si", 0.0, 0.8333, 0.4346], ["Si", 0.0, 0.3333, 0.4346], ["C", 1.0, 0.5, 0.421], ["C", 0.1667, 0.8333, 0.421], ["C", 0.0, 0.0, 0.421], ["C", 0.1667, 0.3333, 0.421], ["C", 0.3333, 0.6667, 0.421], ["C", 0.3333, 0.1667, 0.421], ["C", 0.5, 0.5, 0.421], ["C", 0.6667, 0.8333, 0.421], ["C", 0.5, 1.0, 0.421], ["C", 0.6667, 0.3333, 0.421], ["C", 0.8333, 0.6667, 0.421], ["C", 0.8333, 0.1667, 0.421], ["Si", 1.0, 0.5, 0.3795], ["Si", 0.1667, 0.8333, 0.3795], ["Si", 0.0, 0.0, 0.3795], ["Si", 0.1667, 0.3333, 0.3795], ["Si", 0.3333, 0.6667, 0.3795], ["Si", 0.3333, 0.1667, 0.3795], ["Si", 0.5, 0.5, 0.3795], ["Si", 0.6667, 0.8333, 0.3795], ["Si", 0.5, 1.0, 0.3795], ["Si", 0.6667, 0.3333, 0.3795], ["Si", 0.8333, 0.6667, 0.3795], ["Si", 0.8333, 0.1667, 0.3795], ["C", 0.1667, 0.6667, 0.3657], ["C", 0.3333, 0.0, 0.3657], ["C", 0.1667, 0.1667, 0.3657], ["C", 0.3333, 0.5, 0.3657], ["C", 0.5, 0.8333, 0.3657], ["C", 0.5, 0.3333, 0.3657], ["C", 0.6667, 0.6667, 0.3657], ["C", 0.8333, 0.0, 0.3657], ["C", 0.6667, 0.1667, 0.3657], ["C", 0.8333, 0.5, 0.3657], ["C", 0.0, 0.8333, 0.3657], ["C", 0.0, 0.3333, 0.3657], ["H", 0.1667, 0.6667, 0.3423], ["H", 0.3333, 0.0, 0.3423], ["H", 0.1667, 0.1667, 0.3423], ["H", 0.3333, 0.5, 0.3423], ["H", 0.5, 0.8333, 0.3423], ["H", 0.5, 0.3333, 0.3423], ["H", 0.6667, 0.6667, 0.3423], ["H", 0.8333, 0.0, 0.3423], ["H", 0.6667, 0.1667, 0.3423], ["H", 0.8333, 0.5, 0.3423], ["H", 0.0, 0.8333, 0.3423], ["H", 0.0, 0.3333, 0.3423], ["Si", 0.992, 0.5041, 0.9993], ["Si", 0.1612, 0.8397, 0.0018], ["Si", 0.9937, 0.0012, 0.0006], ["Si", 0.169, 0.3327, 0.9976], ["Si", 0.3263, 0.6716, 0.9956], ["Si", 0.3364, 0.1639, 0.9991], ["Si", 0.5057, 0.5039, 0.9992], ["Si", 0.6667, 0.837, 0.0005], ["Si", 0.5019, 0.0021, 0.0013], ["Si", 0.6624, 0.3358, 0.0013], ["Si", 0.8344, 0.6723, 0.0025], ["Si", 0.8321, 0.1678, 0.0005], ["C", 0.1627, 0.6693, 0.0124], ["C", 0.3341, 0.0004, 0.0146], ["C", 0.1677, 0.1662, 0.0122], ["C", 0.3342, 0.5051, 0.0102], ["C", 0.4958, 0.8315, 0.0124], ["C", 0.4956, 0.3338, 0.0142], ["C", 0.6662, 0.6706, 0.0142], ["C", 0.8307, 0.0028, 0.0155], ["C", 0.6672, 0.1706, 0.0141], ["C", 0.8289, 0.5014, 0.0151], ["C", 0.9972, 0.8386, 0.0158], ["C", 0.0017, 0.3379, 0.0115], ["Si", 0.1664, 0.6669, 0.0545], ["Si", 0.3335, 0.0003, 0.0555], ["Si", 0.1672, 0.1667, 0.0544], ["Si", 0.3334, 0.5014, 0.0537], ["Si", 0.4985, 0.8321, 0.0546], ["Si", 0.4988, 0.3333, 0.0553], ["Si", 0.6664, 0.6673, 0.0553], ["Si", 0.8329, 0.0002, 0.0558], ["Si", 0.667, 0.1673, 0.0554], ["Si", 0.8327, 0.5, 0.0557], ["Si", 0.9995, 0.8345, 0.0561], ["Si", 0.0007, 0.3343, 0.0543], ["C", 0.1667, 0.5, 0.0688], ["C", 0.3333, 0.8333, 0.0688], ["C", 0.1667, 1.0, 0.0688], ["C", 0.3333, 0.3333, 0.0688], ["C", 0.5, 0.6667, 0.0688], ["C", 0.5, 0.1667, 0.0688], ["C", 0.6667, 0.5, 0.0688], ["C", 0.8333, 0.8333, 0.0688], ["C", 0.6667, 1.0, 0.0688], ["C", 0.8333, 0.3333, 0.0688], ["C", 0.0, 0.6667, 0.0688], ["C", 0.0, 0.1667, 0.0688], ["Si", 0.1667, 0.5, 0.1103], ["Si", 0.3333, 0.8333, 0.1103], ["Si", 0.1667, 1.0, 0.1103], ["Si", 0.3333, 0.3333, 0.1103], ["Si", 0.5, 0.6667, 0.1103], ["Si", 0.5, 0.1667, 0.1103], ["Si", 0.6667, 0.5, 0.1103], ["Si", 0.8333, 0.8333, 0.1103], ["Si", 0.6667, 1.0, 0.1103], ["Si", 0.8333, 0.3333, 0.1103], ["Si", 0.0, 0.6667, 0.1103], ["Si", 0.0, 0.1667, 0.1103], ["C", 0.1667, 0.6667, 0.1241], ["C", 0.3333, 0.0, 0.1241], ["C", 0.1667, 0.1667, 0.1241], ["C", 0.3333, 0.5, 0.1241], ["C", 0.5, 0.8333, 0.1241], ["C", 0.5, 0.3333, 0.1241], ["C", 0.6667, 0.6667, 0.1241], ["C", 0.8333, 0.0, 0.1241], ["C", 0.6667, 0.1667, 0.1241], ["C", 0.8333, 0.5, 0.1241], ["C", 0.0, 0.8333, 0.1241], ["C", 0.0, 0.3333, 0.1241], ["Si", 0.1667, 0.6667, 0.1654], ["Si", 0.3333, 0.0, 0.1654], ["Si", 0.1667, 0.1667, 0.1654], ["Si", 0.3333, 0.5, 0.1654], ["Si", 0.5, 0.8333, 0.1654], ["Si", 0.5, 0.3333, 0.1654], ["Si", 0.6667, 0.6667, 0.1654], ["Si", 0.8333, 0.0, 0.1654], ["Si", 0.6667, 0.1667, 0.1654], ["Si", 0.8333, 0.5, 0.1654], ["Si", 0.0, 0.8333, 0.1654], ["Si", 0.0, 0.3333, 0.1654], ["C", 1.0, 0.5, 0.1791], ["C", 0.1667, 0.8333, 0.1791], ["C", 0.0, 0.0, 0.1791], ["C", 0.1667, 0.3333, 0.1791], ["C", 0.3333, 0.6667, 0.1791], ["C", 0.3333, 0.1667, 0.1791], ["C", 0.5, 0.5, 0.1791], ["C", 0.6667, 0.8333, 0.1791], ["C", 0.5, 1.0, 0.1791], ["C", 0.6667, 0.3333, 0.1791], ["C", 0.8333, 0.6667, 0.1791], ["C", 0.8333, 0.1667, 0.1791], ["Si", 1.0, 0.5, 0.2205], ["Si", 0.1667, 0.8333, 0.2205], ["Si", 0.0, 0.0, 0.2205], ["Si", 0.1667, 0.3333, 0.2205], ["Si", 0.3333, 0.6667, 0.2205], ["Si", 0.3333, 0.1667, 0.2205], ["Si", 0.5, 0.5, 0.2205], ["Si", 0.6667, 0.8333, 0.2205], ["Si", 0.5, 1.0, 0.2205], ["Si", 0.6667, 0.3333, 0.2205], ["Si", 0.8333, 0.6667, 0.2205], ["Si", 0.8333, 0.1667, 0.2205], ["C", 0.1667, 0.6667, 0.2343], ["C", 0.3333, 0.0, 0.2343], ["C", 0.1667, 0.1667, 0.2343], ["C", 0.3333, 0.5, 0.2343], ["C", 0.5, 0.8333, 0.2343], ["C", 0.5, 0.3333, 0.2343], ["C", 0.6667, 0.6667, 0.2343], ["C", 0.8333, 0.0, 0.2343], ["C", 0.6667, 0.1667, 0.2343], ["C", 0.8333, 0.5, 0.2343], ["C", 0.0, 0.8333, 0.2343], ["C", 0.0, 0.3333, 0.2343], ["H", 0.1667, 0.6667, 0.2578], ["H", 0.3333, 0.0, 0.2578], ["H", 0.1667, 0.1667, 0.2578], ["H", 0.3333, 0.5, 0.2578], ["H", 0.5, 0.8333, 0.2578], ["H", 0.5, 0.3333, 0.2578], ["H", 0.6667, 0.6667, 0.2578], ["H", 0.8333, 0.0, 0.2578], ["H", 0.6667, 0.1667, 0.2578], ["H", 0.8333, 0.5, 0.2578], ["H", 0.0, 0.8333, 0.2578], ["H", 0.0, 0.3333, 0.2578], ["B", 0.6021, 0.7419, 0.8076], ["B", 0.7861, 0.0153, 0.7643], ["O", 0.393, 0.2796, 0.7793], ["O", 0.3892, 0.4979, 0.6759], ["O", 0.5302, 0.1716, 0.9176], ["O", 0.8138, 0.9366, 0.6775], ["O", 0.2655, 0.7024, 0.8966], ["O", 0.6708, 0.3187, 0.7751], ["O", 0.1045, 0.4599, 0.9254], ["O", 0.8739, 0.5839, 0.8223], ["Si", 0.7587, 0.2359, 0.8561], ["Si", 0.4314, 0.0663, 0.9438], ["O", 0.1147, 0.9348, 0.8149], ["O", 0.1545, 0.2473, 0.9053], ["O", 0.0229, 0.0748, 0.7219], ["O", 0.7521, 0.7149, 0.7001], ["O", 0.4885, 0.3664, 0.9169], ["O", 0.3067, 0.6847, 0.9594], ["O", 0.9795, 0.8433, 0.6764], ["Si", 0.0599, 0.9034, 0.8483], ["O", 0.1699, 0.6135, 0.7416], ["B", 0.1508, 0.9186, 0.787], ["O", 0.815, 0.1802, 0.8837], ["O", 0.6957, 0.9031, 0.7467], ["O", 0.5052, 0.9881, 0.6326], ["O", 0.7443, 0.104, 0.7774], ["Si", 0.2776, 0.6836, 0.7145], ["O", 0.8777, 0.5274, 0.6829], ["O", 0.7682, 0.1454, 0.6899], ["Si", 0.7748, 0.6505, 0.8338], ["Si", 0.9044, 0.6006, 0.9442], ["O", 0.8344, 0.6433, 0.6343], ["O", 0.2083, 0.5728, 0.6865], ["O", 0.1824, 0.3854, 0.6369], ["O", 0.9662, 0.0001, 0.965], ["O", 0.0288, 0.7112, 0.9221], ["B", 0.7361, 0.1989, 0.7137], ["O", 0.0909, 0.0548, 0.8629], ["O", 0.8857, 0.7977, 0.8507], ["O", 0.9274, 0.6022, 0.7417], ["Si", 0.1951, 0.3731, 0.9286], ["O", 0.3251, 0.1556, 0.6365], ["O", 0.4873, 0.3421, 0.6743], ["O", 0.1335, 0.8456, 0.6369], ["O", 0.1263, 0.7889, 0.777], ["Si", 0.6312, 0.1518, 0.7658], ["O", 0.625, 0.8475, 0.6358], ["O", 0.6515, 0.524, 0.8542], ["B", 0.1028, 0.1401, 0.697], ["O", 0.6148, 0.1177, 0.7306], ["O", 0.025, 0.5161, 0.7897], ["O", 0.8927, 0.3499, 0.8359], ["Si", 0.3662, 0.1724, 0.6713], ["O", 0.333, 0.6621, 0.6352], ["O", 0.2279, 0.1413, 0.6912], ["O", 0.3585, 0.1471, 0.9634], ["O", 0.1787, 0.3164, 0.9622], ["Si", 0.562, 0.9222, 0.8499], ["B", 0.2582, 0.1806, 0.7701], ["B", 0.7531, 0.041, 0.8943], ["O", 0.705, 0.3603, 0.6359], ["O", 0.5404, 0.5086, 0.9641], ["B", 0.0387, 0.1154, 0.7503], ["O", 0.499, 0.885, 0.6768], ["O", 0.0415, 0.1933, 0.678], ["O", 0.4802, 0.0836, 0.7852], ["Si", 0.8695, 0.1051, 0.6703], ["O", 0.8205, 0.0106, 0.9166], ["O", 0.8493, 0.6812, 0.9671], ["Si", 0.8476, 0.5079, 0.6488], ["O", 0.649, 0.3382, 0.9657], ["O", 0.8288, 0.3378, 0.7227], ["O", 0.1052, 0.9888, 0.9178], ["O", 0.6085, 0.8249, 0.8308], ["O", 0.1228, 0.6084, 0.8443], ["O", 0.9259, 0.0494, 0.7693], ["Si", 0.174, 0.1165, 0.8934], ["B", 0.6761, 0.6078, 0.7202], ["O", 0.6434, 0.0898, 0.8386], ["Si", 0.1427, 0.8745, 0.9322], ["B", 0.4075, 0.9339, 0.6875], ["Si", 0.8246, 0.0024, 0.9514], ["O", 0.3502, 0.524, 0.9224], ["O", 0.8484, 0.1504, 0.6372], ["B", 0.5438, 0.9032, 0.6485], ["O", 0.2963, 0.8399, 0.7048], ["O", 0.3102, 0.9302, 0.9254], ["B", 0.6207, 0.3847, 0.8493], ["O", 0.6915, 0.6831, 0.8074], ["O", 0.6743, 0.4788, 0.7191], ["Si", 0.8288, 0.4871, 0.7169], ["O", 0.5112, 0.011, 0.9655], ["O", 0.7595, 0.5149, 0.9248], ["O", 0.003, 0.9763, 0.6342], ["O", 0.1692, 0.2273, 0.7601], ["Si", 0.608, 0.4337, 0.9429], ["O", 0.2093, 0.034, 0.7686], ["O", 0.5363, 0.3065, 0.8262], ["Si", 0.5564, 0.7411, 0.7499], ["Si", 0.0604, 0.6301, 0.7631], ["Si", 0.272, 0.5274, 0.6588], ["B", 0.4582, 0.2375, 0.9054], ["Si", 0.2302, 0.747, 0.8647], ["O", 0.1423, 0.8624, 0.9676], ["Si", 0.9803, 0.5151, 0.8236], ["O", 0.9882, 0.5077, 0.6344], ["O", 0.6013, 0.6218, 0.7424], ["O", 0.6275, 0.9303, 0.8828], ["Si", 0.2623, 0.6143, 0.9256], ["O", 0.5161, 0.4996, 0.6346], ["O", 0.8282, 0.1471, 0.9649], ["B", 0.0391, 0.8862, 0.6494], ["O", 0.6838, 0.8572, 0.9647], ["O", 0.4258, 0.0672, 0.6807], ["O", 0.431, 0.7138, 0.7273], ["O", 0.5128, 0.7234, 0.7844], ["B", 0.4665, 0.4465, 0.6619], ["O", 0.3879, 0.8476, 0.8498], ["O", 0.1491, 0.8421, 0.8668], ["O", 0.3434, 0.1672, 0.8871], ["B", 0.8488, 0.8343, 0.685], ["O", 0.9664, 0.5169, 0.9643], ["O", 0.6784, 0.3239, 0.8673], ["Si", 0.5155, 0.2513, 0.793]]}, "structure_after_r2scan": {"lattice_angstrom": [[9.228, 5.328, 0.0], [-9.228, 5.328, 0.0], [0.0, 0.0, 45.669]], "sites_fractional": [["Si", 0.0003, 0.5005, 0.5986], ["Si", 0.1628, 0.8346, 0.6007], ["Si", 0.0002, 0.9952, 0.5991], ["Si", 0.1708, 0.3433, 0.6021], ["Si", 0.3347, 0.6666, 0.5992], ["Si", 0.3348, 0.1655, 0.6013], ["Si", 0.5038, 0.4989, 0.5995], ["Si", 0.6599, 0.8352, 0.6004], ["Si", 0.4998, 0.9981, 0.5976], ["Si", 0.6731, 0.3346, 0.6001], ["Si", 0.8332, 0.6631, 0.5989], ["Si", 0.8374, 0.1622, 0.6017], ["C", 0.1679, 0.6688, 0.587], ["C", 0.3318, 0.9994, 0.5866], ["C", 0.1678, 0.1702, 0.5886], ["C", 0.3371, 0.5008, 0.5861], ["C", 0.4971, 0.8314, 0.5844], ["C", 0.5023, 0.3308, 0.587], ["C", 0.6676, 0.6695, 0.5874], ["C", 0.8331, 0.9968, 0.5868], ["C", 0.6709, 0.1664, 0.5872], ["C", 0.8341, 0.4993, 0.5844], ["C", 0.9985, 0.8302, 0.585], ["C", 0.0007, 0.3323, 0.5873], ["Si", 0.167, 0.6677, 0.5452], ["Si", 0.3324, 0.9996, 0.5451], ["Si", 0.1671, 0.1681, 0.5459], ["Si", 0.3339, 0.4998, 0.545], ["Si", 0.4992, 0.8323, 0.5441], ["Si", 0.5003, 0.3323, 0.5453], ["Si", 0.667, 0.6678, 0.5453], ["Si", 0.8329, 0.9991, 0.5452], ["Si", 0.6683, 0.1672, 0.5453], ["Si", 0.8333, 0.4997, 0.5442], ["Si", 0.9995, 0.8322, 0.5445], ["Si", 0.9998, 0.3325, 0.5454], ["C", 0.1667, 0.5, 0.5313], ["C", 0.3333, 0.8333, 0.5313], ["C", 0.1667, 1.0, 0.5313], ["C", 0.3333, 0.3333, 0.5313], ["C", 0.5, 0.6667, 0.5313], ["C", 0.5, 0.1667, 0.5313], ["C", 0.6667, 0.5, 0.5313], ["C", 0.8333, 0.8333, 0.5313], ["C", 0.6667, 1.0, 0.5313], ["C", 0.8333, 0.3333, 0.5313], ["C", 0.0, 0.6667, 0.5313], ["C", 0.0, 0.1667, 0.5313], ["Si", 0.1667, 0.5, 0.4898], ["Si", 0.3333, 0.8333, 0.4898], ["Si", 0.1667, 1.0, 0.4898], ["Si", 0.3333, 0.3333, 0.4898], ["Si", 0.5, 0.6667, 0.4898], ["Si", 0.5, 0.1667, 0.4898], ["Si", 0.6667, 0.5, 0.4898], ["Si", 0.8333, 0.8333, 0.4898], ["Si", 0.6667, 1.0, 0.4898], ["Si", 0.8333, 0.3333, 0.4898], ["Si", 0.0, 0.6667, 0.4898], ["Si", 0.0, 0.1667, 0.4898], ["C", 0.1667, 0.6667, 0.476], ["C", 0.3333, 0.0, 0.476], ["C", 0.1667, 0.1667, 0.476], ["C", 0.3333, 0.5, 0.476], ["C", 0.5, 0.8333, 0.476], ["C", 0.5, 0.3333, 0.476], ["C", 0.6667, 0.6667, 0.476], ["C", 0.8333, 0.0, 0.476], ["C", 0.6667, 0.1667, 0.476], ["C", 0.8333, 0.5, 0.476], ["C", 0.0, 0.8333, 0.476], ["C", 0.0, 0.3333, 0.476], ["Si", 0.1667, 0.6667, 0.4346], ["Si", 0.3333, 0.0, 0.4346], ["Si", 0.1667, 0.1667, 0.4346], ["Si", 0.3333, 0.5, 0.4346], ["Si", 0.5, 0.8333, 0.4346], ["Si", 0.5, 0.3333, 0.4346], ["Si", 0.6667, 0.6667, 0.4346], ["Si", 0.8333, 0.0, 0.4346], ["Si", 0.6667, 0.1667, 0.4346], ["Si", 0.8333, 0.5, 0.4346], ["Si", 0.0, 0.8333, 0.4346], ["Si", 0.0, 0.3333, 0.4346], ["C", 1.0, 0.5, 0.421], ["C", 0.1667, 0.8333, 0.421], ["C", 0.0, 0.0, 0.421], ["C", 0.1667, 0.3333, 0.421], ["C", 0.3333, 0.6667, 0.421], ["C", 0.3333, 0.1667, 0.421], ["C", 0.5, 0.5, 0.421], ["C", 0.6667, 0.8333, 0.421], ["C", 0.5, 1.0, 0.421], ["C", 0.6667, 0.3333, 0.421], ["C", 0.8333, 0.6667, 0.421], ["C", 0.8333, 0.1667, 0.421], ["Si", 1.0, 0.5, 0.3795], ["Si", 0.1667, 0.8333, 0.3795], ["Si", 0.0, 0.0, 0.3795], ["Si", 0.1667, 0.3333, 0.3795], ["Si", 0.3333, 0.6667, 0.3795], ["Si", 0.3333, 0.1667, 0.3795], ["Si", 0.5, 0.5, 0.3795], ["Si", 0.6667, 0.8333, 0.3795], ["Si", 0.5, 1.0, 0.3795], ["Si", 0.6667, 0.3333, 0.3795], ["Si", 0.8333, 0.6667, 0.3795], ["Si", 0.8333, 0.1667, 0.3795], ["C", 0.1667, 0.6667, 0.3657], ["C", 0.3333, 0.0, 0.3657], ["C", 0.1667, 0.1667, 0.3657], ["C", 0.3333, 0.5, 0.3657], ["C", 0.5, 0.8333, 0.3657], ["C", 0.5, 0.3333, 0.3657], ["C", 0.6667, 0.6667, 0.3657], ["C", 0.8333, 0.0, 0.3657], ["C", 0.6667, 0.1667, 0.3657], ["C", 0.8333, 0.5, 0.3657], ["C", 0.0, 0.8333, 0.3657], ["C", 0.0, 0.3333, 0.3657], ["H", 0.1667, 0.6667, 0.3423], ["H", 0.3333, 0.0, 0.3423], ["H", 0.1667, 0.1667, 0.3423], ["H", 0.3333, 0.5, 0.3423], ["H", 0.5, 0.8333, 0.3423], ["H", 0.5, 0.3333, 0.3423], ["H", 0.6667, 0.6667, 0.3423], ["H", 0.8333, 0.0, 0.3423], ["H", 0.6667, 0.1667, 0.3423], ["H", 0.8333, 0.5, 0.3423], ["H", 0.0, 0.8333, 0.3423], ["H", 0.0, 0.3333, 0.3423], ["Si", 0.9926, 0.5007, 0.9995], ["Si", 0.1622, 0.8363, 0.0019], ["Si", 0.9949, 0.9982, 0.001], ["Si", 0.1693, 0.3295, 0.9977], ["Si", 0.3271, 0.6678, 0.996], ["Si", 0.3367, 0.1608, 0.9991], ["Si", 0.5064, 0.5009, 0.9992], ["Si", 0.667, 0.834, 0.0008], ["Si", 0.5023, 0.9993, 0.0015], ["Si", 0.6631, 0.3332, 0.0014], ["Si", 0.8355, 0.6694, 0.0024], ["Si", 0.8326, 0.1648, 0.0004], ["C", 0.1634, 0.6664, 0.0124], ["C", 0.3344, 0.9976, 0.0147], ["C", 0.1684, 0.1639, 0.0123], ["C", 0.3347, 0.502, 0.0102], ["C", 0.4962, 0.8289, 0.0126], ["C", 0.496, 0.3312, 0.0141], ["C", 0.667, 0.6679, 0.0141], ["C", 0.8314, 0.0003, 0.0156], ["C", 0.668, 0.1682, 0.014], ["C", 0.8296, 0.4988, 0.0151], ["C", 0.9982, 0.8357, 0.0158], ["C", 0.0022, 0.335, 0.0115], ["Si", 0.1664, 0.6664, 0.0545], ["Si", 0.3335, 0.9998, 0.0555], ["Si", 0.1674, 0.1661, 0.0545], ["Si", 0.3337, 0.5008, 0.0537], ["Si", 0.4985, 0.8316, 0.0546], ["Si", 0.4987, 0.3327, 0.0551], ["Si", 0.6666, 0.6669, 0.0552], ["Si", 0.8329, 0.9998, 0.0558], ["Si", 0.6672, 0.1671, 0.0553], ["Si", 0.8326, 0.4995, 0.0557], ["Si", 0.9994, 0.834, 0.056], ["Si", 0.0006, 0.3337, 0.0542], ["C", 0.1667, 0.5, 0.0688], ["C", 0.3333, 0.8333, 0.0688], ["C", 0.1667, 1.0, 0.0688], ["C", 0.3333, 0.3333, 0.0688], ["C", 0.5, 0.6667, 0.0688], ["C", 0.5, 0.1667, 0.0688], ["C", 0.6667, 0.5, 0.0688], ["C", 0.8333, 0.8333, 0.0688], ["C", 0.6667, 1.0, 0.0688], ["C", 0.8333, 0.3333, 0.0688], ["C", 0.0, 0.6667, 0.0688], ["C", 0.0, 0.1667, 0.0688], ["Si", 0.1667, 0.5, 0.1103], ["Si", 0.3333, 0.8333, 0.1103], ["Si", 0.1667, 1.0, 0.1103], ["Si", 0.3333, 0.3333, 0.1103], ["Si", 0.5, 0.6667, 0.1103], ["Si", 0.5, 0.1667, 0.1103], ["Si", 0.6667, 0.5, 0.1103], ["Si", 0.8333, 0.8333, 0.1103], ["Si", 0.6667, 1.0, 0.1103], ["Si", 0.8333, 0.3333, 0.1103], ["Si", 0.0, 0.6667, 0.1103], ["Si", 0.0, 0.1667, 0.1103], ["C", 0.1667, 0.6667, 0.1241], ["C", 0.3333, 0.0, 0.1241], ["C", 0.1667, 0.1667, 0.1241], ["C", 0.3333, 0.5, 0.1241], ["C", 0.5, 0.8333, 0.1241], ["C", 0.5, 0.3333, 0.1241], ["C", 0.6667, 0.6667, 0.1241], ["C", 0.8333, 0.0, 0.1241], ["C", 0.6667, 0.1667, 0.1241], ["C", 0.8333, 0.5, 0.1241], ["C", 0.0, 0.8333, 0.1241], ["C", 0.0, 0.3333, 0.1241], ["Si", 0.1667, 0.6667, 0.1654], ["Si", 0.3333, 0.0, 0.1654], ["Si", 0.1667, 0.1667, 0.1654], ["Si", 0.3333, 0.5, 0.1654], ["Si", 0.5, 0.8333, 0.1654], ["Si", 0.5, 0.3333, 0.1654], ["Si", 0.6667, 0.6667, 0.1654], ["Si", 0.8333, 0.0, 0.1654], ["Si", 0.6667, 0.1667, 0.1654], ["Si", 0.8333, 0.5, 0.1654], ["Si", 0.0, 0.8333, 0.1654], ["Si", 0.0, 0.3333, 0.1654], ["C", 1.0, 0.5, 0.1791], ["C", 0.1667, 0.8333, 0.1791], ["C", 0.0, 0.0, 0.1791], ["C", 0.1667, 0.3333, 0.1791], ["C", 0.3333, 0.6667, 0.1791], ["C", 0.3333, 0.1667, 0.1791], ["C", 0.5, 0.5, 0.1791], ["C", 0.6667, 0.8333, 0.1791], ["C", 0.5, 1.0, 0.1791], ["C", 0.6667, 0.3333, 0.1791], ["C", 0.8333, 0.6667, 0.1791], ["C", 0.8333, 0.1667, 0.1791], ["Si", 1.0, 0.5, 0.2205], ["Si", 0.1667, 0.8333, 0.2205], ["Si", 0.0, 0.0, 0.2205], ["Si", 0.1667, 0.3333, 0.2205], ["Si", 0.3333, 0.6667, 0.2205], ["Si", 0.3333, 0.1667, 0.2205], ["Si", 0.5, 0.5, 0.2205], ["Si", 0.6667, 0.8333, 0.2205], ["Si", 0.5, 1.0, 0.2205], ["Si", 0.6667, 0.3333, 0.2205], ["Si", 0.8333, 0.6667, 0.2205], ["Si", 0.8333, 0.1667, 0.2205], ["C", 0.1667, 0.6667, 0.2343], ["C", 0.3333, 0.0, 0.2343], ["C", 0.1667, 0.1667, 0.2343], ["C", 0.3333, 0.5, 0.2343], ["C", 0.5, 0.8333, 0.2343], ["C", 0.5, 0.3333, 0.2343], ["C", 0.6667, 0.6667, 0.2343], ["C", 0.8333, 0.0, 0.2343], ["C", 0.6667, 0.1667, 0.2343], ["C", 0.8333, 0.5, 0.2343], ["C", 0.0, 0.8333, 0.2343], ["C", 0.0, 0.3333, 0.2343], ["H", 0.1667, 0.6667, 0.2578], ["H", 0.3333, 0.0, 0.2578], ["H", 0.1667, 0.1667, 0.2578], ["H", 0.3333, 0.5, 0.2578], ["H", 0.5, 0.8333, 0.2578], ["H", 0.5, 0.3333, 0.2578], ["H", 0.6667, 0.6667, 0.2578], ["H", 0.8333, 0.0, 0.2578], ["H", 0.6667, 0.1667, 0.2578], ["H", 0.8333, 0.5, 0.2578], ["H", 0.0, 0.8333, 0.2578], ["H", 0.0, 0.3333, 0.2578], ["B", 0.6193, 0.7362, 0.8085], ["B", 0.8084, 0.0089, 0.7655], ["O", 0.4101, 0.2663, 0.7799], ["O", 0.3933, 0.4964, 0.6758], ["O", 0.5322, 0.1653, 0.9179], ["O", 0.815, 0.9236, 0.6781], ["O", 0.2738, 0.6962, 0.8971], ["O", 0.6843, 0.2952, 0.7779], ["O", 0.1075, 0.453, 0.9251], ["O", 0.8833, 0.5682, 0.8215], ["Si", 0.771, 0.2216, 0.8556], ["Si", 0.4323, 0.0607, 0.944], ["O", 0.1243, 0.9273, 0.815], ["O", 0.1562, 0.2377, 0.9055], ["O", 0.0306, 0.0815, 0.7213], ["O", 0.7642, 0.7053, 0.7015], ["O", 0.491, 0.36, 0.9169], ["O", 0.308, 0.6766, 0.9596], ["O", 0.9882, 0.8405, 0.6769], ["Si", 0.0698, 0.8933, 0.8483], ["O", 0.2058, 0.6182, 0.7443], ["B", 0.1608, 0.9104, 0.7872], ["O", 0.8281, 0.1658, 0.8829], ["O", 0.7352, 0.893, 0.7476], ["O", 0.5025, 0.9841, 0.6328], ["O", 0.7401, 0.0687, 0.7806], ["Si", 0.304, 0.6907, 0.7159], ["O", 0.8793, 0.514, 0.6828], ["O", 0.776, 0.1346, 0.6905], ["Si", 0.7863, 0.6354, 0.8338], ["Si", 0.9057, 0.594, 0.9442], ["O", 0.8373, 0.6403, 0.6348], ["O", 0.226, 0.5827, 0.6877], ["O", 0.1849, 0.3886, 0.6373], ["O", 0.968, 0.9942, 0.9654], ["O", 0.0321, 0.703, 0.9222], ["B", 0.7471, 0.1854, 0.7149], ["O", 0.095, 0.0428, 0.8629], ["O", 0.8973, 0.7814, 0.851], ["O", 0.9554, 0.5925, 0.7402], ["Si", 0.1961, 0.3644, 0.9286], ["O", 0.3335, 0.1555, 0.6369], ["O", 0.4942, 0.3434, 0.6751], ["O", 0.1374, 0.8443, 0.6366], ["O", 0.1363, 0.7797, 0.7779], ["Si", 0.6379, 0.1271, 0.7682], ["O", 0.6278, 0.848, 0.6356], ["O", 0.6627, 0.5088, 0.854], ["B", 0.1095, 0.1372, 0.6961], ["O", 0.6303, 0.1005, 0.7328], ["O", 0.0425, 0.5069, 0.7898], ["O", 0.9028, 0.334, 0.8348], ["Si", 0.3752, 0.1731, 0.6716], ["O", 0.338, 0.6635, 0.6353], ["O", 0.2359, 0.1396, 0.6914], ["O", 0.3592, 0.1417, 0.9633], ["O", 0.1789, 0.3103, 0.9623], ["Si", 0.5701, 0.9077, 0.8505], ["B", 0.2764, 0.1736, 0.7693], ["B", 0.76, 0.0287, 0.8945], ["O", 0.7065, 0.3569, 0.6357], ["O", 0.5417, 0.5043, 0.9641], ["B", 0.0609, 0.1259, 0.7494], ["O", 0.5055, 0.8857, 0.6769], ["O", 0.0454, 0.1812, 0.6758], ["O", 0.4841, 0.063, 0.7863], ["Si", 0.8717, 0.0922, 0.6697], ["O", 0.8258, 0.9993, 0.9171], ["O", 0.852, 0.6759, 0.9669], ["Si", 0.8493, 0.5031, 0.6487], ["O", 0.6496, 0.3341, 0.9657], ["O", 0.8381, 0.3251, 0.7234], ["O", 0.107, 0.9795, 0.9177], ["O", 0.6218, 0.8103, 0.8329], ["O", 0.1288, 0.5941, 0.8452], ["O", 0.9545, 0.0747, 0.7699], ["Si", 0.1765, 0.1074, 0.8934], ["B", 0.6902, 0.5981, 0.7218], ["O", 0.6511, 0.075, 0.8388], ["Si", 0.1454, 0.8664, 0.9323], ["B", 0.4196, 0.9379, 0.6889], ["Si", 0.8267, 0.9959, 0.9519], ["O", 0.3524, 0.5143, 0.9226], ["O", 0.8483, 0.1429, 0.6373], ["B", 0.5452, 0.9017, 0.6482], ["O", 0.3162, 0.8467, 0.708], ["O", 0.3129, 0.9238, 0.9254], ["B", 0.6328, 0.3692, 0.8498], ["O", 0.7048, 0.6729, 0.8078], ["O", 0.6919, 0.4708, 0.7219], ["Si", 0.844, 0.4763, 0.7172], ["O", 0.5112, 0.0054, 0.9657], ["O", 0.7609, 0.5096, 0.9247], ["O", 0.0011, 0.9688, 0.6344], ["O", 0.1988, 0.2294, 0.7573], ["Si", 0.6097, 0.4297, 0.943], ["O", 0.2168, 0.0252, 0.7686], ["O", 0.543, 0.2862, 0.8277], ["Si", 0.5815, 0.7408, 0.7503], ["Si", 0.0827, 0.6237, 0.7635], ["Si", 0.2781, 0.5303, 0.659], ["B", 0.4604, 0.2308, 0.9057], ["Si", 0.2386, 0.7353, 0.8647], ["O", 0.1441, 0.856, 0.9675], ["Si", 0.991, 0.501, 0.8233], ["O", 0.9904, 0.5054, 0.6342], ["O", 0.6114, 0.6105, 0.7434], ["O", 0.631, 0.9198, 0.8839], ["Si", 0.2666, 0.6062, 0.926], ["O", 0.52, 0.4973, 0.6347], ["O", 0.8294, 0.1409, 0.9648], ["B", 0.0422, 0.8821, 0.6493], ["O", 0.6845, 0.8524, 0.965], ["O", 0.4371, 0.0711, 0.6822], ["O", 0.4628, 0.7265, 0.727], ["O", 0.5375, 0.7303, 0.7847], ["B", 0.4712, 0.4454, 0.662], ["O", 0.3958, 0.8297, 0.8492], ["O", 0.1623, 0.8348, 0.8664], ["O", 0.3462, 0.16, 0.8872], ["B", 0.8556, 0.8255, 0.6858], ["O", 0.9667, 0.5097, 0.9643], ["O", 0.6949, 0.3122, 0.8675], ["Si", 0.5265, 0.2325, 0.7946]]}, "definitions": "The barrier for holes is the channel's valence edge less the insulator's, and that for electrons is the insulator's conduction edge less the channel's. By our own rule, the glass's valence edge passes over one filled level for every 20 anions, which in oxides usually puts it 0.2 to 0.7 eV under the highest, and with nitrogen can put it further. Its conduction edge passes over up to as many empty levels that are spread over fewer than ten atoms.", "run_times": ["r²SCAN and HSE06 on the channel's crystal (8 atoms): 8 s on 16 vCPUs (Intel Xeon).", "melt, quench and vibrations of the glass with PET-MAD, 6 runs (126 atoms): 2,717 to 3,313 s each on 4 vCPUs (AMD EPYC).", "r²SCAN relaxation of the glass in the DFT code, 6 runs (126 atoms): 132 to 753 s each on 16 vCPUs (AMD EPYC, Intel Xeon).", "levels of the glass in the DFT code, once with HSE06 and twice with dielectric-dependent PBE0, 6 runs (126 atoms): 256 to 640 s each on 16 vCPUs (AMD EPYC, Intel Xeon).", "melt and quench of the insulator on the channel with PET-MAD, 10 runs (292 atoms): 776 to 1,796 s each on 16 vCPUs (AMD EPYC, Intel Xeon).", "r²SCAN relaxation of the stack in the DFT code, 10 runs (388 atoms): 142 to 260 s each on 16 vCPUs (AMD EPYC, Intel Xeon)."]}